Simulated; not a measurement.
{"formula": "Cu", "space_group": "Fm-3m", "property": "the elastic constants, and the bulk, shear and Young's moduli", "method": {"name": "small strains, starting from the crystal as relaxed in r²SCAN", "program": "our DFT code", "run_in": "r²SCAN", "as_run": ["Our DFT code strained the relaxed crystal, in r²SCAN."], "in_general": "The cell is strained slightly along each independent direction, its atoms are relaxed, and the elastic constants are read from the stresses, in the ground state's own method and magnetic order. The moduli are Hill's means for a dense polycrystal at 0 K. They say how a perfect crystal gives at first, and nothing of when it yields or breaks. Our DFT code, VASP or ABINIT gives the forces and stresses, and our own scripts fit the constants to them. Outside our DFT code they also relax the atoms, and they correct VASP's stress for its cutoff."}, "notes": ["Our DFT code strained the relaxed crystal, in r²SCAN."], "caution": "Some of these results are doubtful; see the notes after them.", "structure": {"cell": {"a": 3.577}, "sites": [["Cu", "4a", 0, 0, 0]], "relaxed_in": "r²SCAN", "starting_structure": "a measured one from the Crystallography Open Database"}, "values": {"bulk_modulus_in_GPa": 164, "shear_modulus_in_GPa": 58, "Young's_modulus_in_GPa": 155}, "notes_on_the_results": {"notes": ["Elastic constants in GPa (atoms relaxed under strains of about 2%): C₁₁ = 202, C₁₂ = 144, C₄₄ = 91.5.", "A polycrystal, by Hill's mean: bulk modulus 164 GPa, shear modulus 57.6 GPa, Young's modulus 155 GPa, Poisson's ratio 0.34. The crystal is so anisotropic that the mean is only a rough guide, since Reuss's and Voigt's bounds put the shear modulus between 48.8 and 66.4 GPa."]}, "run_times": {"this_calculation": ["Our DFT code, r²SCAN relaxation in a fixed cell for the elastic constants, 2 runs (1 atom, 32×32×32 k-mesh, 1 step): 8 s each on 16 vCPUs (AMD EPYC)."]}}